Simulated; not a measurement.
{"formula": "Sc2Pd3Si4", "space_group": "Cmce", "property": "relaxed structure and formation energy", "method": {"name": "r²SCAN", "program": "dft", "known_error": "On alloys and other crystals with few anions or none in our tests, it missed measured formation enthalpies by 0.05 eV per atom and volumes by 1.5% on average. Its competing phases and elements may have used any of our builds. Put on one zero, their energies agreed within 0.13 meV per atom in nine of ten, but about one magnetic run in fifty ended in another state."}, "notes": ["A learned potential took the relaxation's first steps, and DFT finished it. No distortion of lower symmetry was looked for, except any that an order of spins or orbitals brings, so the crystal may be unstable against one.", "The hull is built from a list of measured and predicted phases of these elements, in the same method. Most of those were relaxed by a learned potential and then loosely by DFT, which in a few left the potential's cell as it was.", "In our tests the cohesive energies of 22 transition metals missed by 0.4 eV per atom on average, and a compound carries its elements' errors in proportion.", "The states at the Fermi level are averaged over about 0.1 eV.", "A label such as Pd1 counts that element's sites, in the structure's order.", "The formation energy is relative to hcp Sc (ferromagnetic in r²SCAN, unlike the real metal; the moments lower that metal by about 40 meV per Sc atom), fcc Pd (ferromagnetic in r²SCAN, unlike the real metal; the moments lower that metal by about 10 meV per Pd atom) and diamond Si.", "Our list of phases has no other structure of this formula, so none was compared."], "structure": {"cell": {"a": 5.457, "b": 14.5, "c": 7.065}, "sites": [["Sc", "8f", 0, 0.1003, 0.4043], ["Pd", "4a", 0, 0, 0], ["Pd", "8e", 0.25, 0.2671, 0.25], ["Si", "8e", 0.25, 0.4351, 0.25], ["Si", "8f", 0, 0.1747, 0.025]], "relaxed_in": "r²SCAN", "before_relaxation": {"source": "a calculated one from the Alexandria database", "space_group": "Cmce", "cell": {"a": 5.496, "b": 14.635, "c": 7.07}, "sites": [["Sc", "8f", 0, 0.1001, 0.4041], ["Pd", "4a", 0, 0, 0], ["Pd", "8e", 0.25, 0.2674, 0.25], ["Si", "8e", 0.25, 0.4351, 0.25], ["Si", "8f", 0, 0.174, 0.0264]]}}, "values": {"formation_energy_eV_per_atom": -0.752, "energy_above_hull_meV_per_atom": 72, "cohesive_energy_eV_per_atom": 5.09, "band_gap_eV": 0.0, "states_at_fermi_level_per_eV_per_atom": 0.42, "unenhanced_sommerfeld_coefficient_mJ_per_K2_per_mol_of_atoms": 0.98, "density_g_per_cm3": 6.2, "volume_Å3_per_atom": 15.53, "magnetic_order": "none", "dimensions_of_bonding": 3, "is_polar": false, "nearest_neighbours_Å": {"Pd–Si": 2.42, "Sc–Si": 2.84}, "neighbours": {"Sc": "8 Si (7 at 2.84 to 2.98 and 1 at 3.37 Å), 7 Pd at 2.98 to 3.39 Å and 3 Sc (1 at 3.21 and 2 at 3.49 Å)", "Pd1": "6 Si (4 at 2.42 and 2 at 2.54 Å) and 6 Sc (4 at 3.16 and 2 at 3.21 Å) [icosahedron]", "Pd2": "5 Si (1 at 2.44, 2 at 2.49 and 2 at 2.52 Å), 2 Pd at 2.73 Å and 4 Sc (2 at 2.98 and 2 at 3.39 Å)", "Si1": "3 Pd (2 at 2.42 and 1 at 2.44 Å), 4 Si (2 at 2.73 and 2 at 2.86 Å) and 4 Sc (2 at 2.84 and 2 at 2.96 Å)", "Si2": "5 Pd (2 at 2.49, 2 at 2.52 and 1 at 2.54 Å), 2 Si at 2.86 Å and 4 Sc (1 at 2.89, 2 at 2.98 and 1 at 3.37 Å)"}, "lowest_mixture_of_other_formulas": [{"formula": "ScPd2Si2", "space_group": "I4/mmm", "share_of_atoms": 0.648, "formation_energy_eV_per_atom": -0.845, "structure_is_by_analogy": true}, {"formula": "Sc5Pd4Si6", "space_group": "Immm", "share_of_atoms": 0.278, "formation_energy_eV_per_atom": -0.992}, {"formula": "Si", "share_of_atoms": 0.074}], "energy_above_that_mixture_meV_per_atom": 72}, "notes_on_the_results": {"notes": ["No lower state came from starting with parallel or opposed spins."]}, "run_times": {"relaxation_and_ground_state": ["The learned potential PET-MAD, first guess at the structure, which DFT may not use (18 atoms): 10 s on 4 vCPUs (AMD EPYC).", "r²SCAN single point, 2 runs (18 atoms): 23 s (120 k-points, light settings) and 41 s (48 k-points, spin-polarised) on 4 vCPUs (Intel Xeon).", "r²SCAN single point, 9 runs: from 6 s (18 atoms, 120 k-points, spin-polarised, light settings) to 46 s (36 atoms, 60 k-points, spin-polarised, light settings) on 16 vCPUs, summing to 2.7 min.", "r²SCAN relaxation (18 atoms, 160 k-points, 5 steps): 12 s on 16 vCPUs (Intel Xeon).", "r²SCAN single point with band energies (18 atoms, 160 k-points, bands at 152 k-points): 14 s on 16 vCPUs (AMD EPYC).", "Together these used 55 vCPU-minutes."]}}